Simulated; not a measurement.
{"formula": "TcBe22", "space_group": "Fd-3m", "property": "optical response and colour of a metal", "method": {"name": "r²SCAN", "program": "dft", "known_error": "In our tests on 21 metals, its reflectance near 633 nm missed the measured one by 4 percentage points in the median, but by 19 to 28 in copper, TiN and AuAl₂, and in an earlier test by 38 in VN."}, "notes": ["The spectrum is that of independent particles, without local fields or spin–orbit coupling. The free electrons' damping isn't calculated, but taken as 0.1 eV. The transitions between bands are smeared by 0.1 eV, and their lifetimes, which would smooth peaks and dips, are left out.", "A reflectance is a flat surface's at normal incidence, and the colour is that of its mirror reflection in daylight. They and ε are means over polarisations. The film is free-standing and has that mean ε, and the sunlight is AM1.5G. The sphere is far smaller than the wavelength, and a value for a range is a mean over photon energy. The dip is the lowest clear local minimum from 390 to 750 nm, and its place is only rough.", "The lowest plasmon is taken as the first energy at which ε₁ rises through zero with an ε₂ under 2, or under 5 if that zero is sharp. The strongest peak of energy loss can lie far higher. Over 8 eV ε₁ often grazes zero, so the plasmon can be many eV wide, and another zero could have counted. Its energy hasn't been tested against measurement."], "structure": {"origin_choice": 2, "cell": {"a": 11.486}, "sites": [["Tc", "8a", 0.125, 0.125, 0.125], ["Be", "16c", 0, 0, 0], ["Be", "16d", 0.5, 0.5, 0.5], ["Be", "48f", 0.4897, 0.125, 0.125], ["Be", "96g", 0.0595, 0.0595, 0.3246]], "relaxed_in": "r²SCAN", "starting_structure": "a calculated one from the Open Quantum Materials Database"}, "values": {"unscreened_plasma_energy_of_free_electrons_eV": 3.7, "lowest_plasmon_eV": 19.78, "interband_onset_eV": null, "reflectance_percent": {"450 nm": 49, "550 nm": 57, "633 nm": 53, "650 nm": 55}, "permittivity_at_633_nm": {"ε1": 3.0, "ε2": 22}, "dip_in_reflectance": {"wavelength_nm": 600, "reflectance_percent": 51}, "interband_ε2": {"0.5 eV": 55, "0.75 eV": 38, "1 eV": 28, "1.25 eV": 28, "1.5 eV": 25, "2 eV": 21, "3 eV": 18, "5 eV": 9.7}, "colour_CIELAB": {"L*": 79, "a*": -5, "b*": 5, "C*": 7}, "sunlight_absorbed_by_an_opaque_piece_percent": 44, "daylight_through_a_10_nm_film_percent": 19, "absorption_of_a_small_sphere_in_water_um2_per_um3": {"400 to 700 nm": 12, "700 to 1350 nm": 4.8}, "mean_interband_ε2_from_800_to_2500_nm": 32}, "ground_state": {"method": "r²SCAN", "program": "dft", "energy_above_hull_meV_per_atom": 3, "magnetic_order": "none"}, "notes_on_the_results": {"notes": ["The DFT code found the electrons' ground state again for the spectrum, with its own PAW datasets, at the structure that an earlier build had relaxed. The spectrum's ε₁ includes, at each photon energy, the part from the empty bands above those that are summed, and from the atoms' cores where their datasets allow that.", "The mean ε₁ first rises through zero at 1.03 eV, but with an ε₂ of 28 that is too damped to count as a plasmon. The lowest zero that is sharp, or has little loss, is the plasmon at 19.78 eV.", "The mean ε₂ of the transitions between bands is already over 1 at 0.3 eV, the lowest energy that is looked at, so no onset is given. A clear window, in which it stays under 1 just above the plasmon, is looked for only where the plasmon lies under 5 eV.", "The absorption of a small sphere of it in water has no strong, clear peak between 0.5 and 5 eV, but rises to 54 μm² per μm³ by 5 eV. The sphere's plasmon needs ε₁ near −3.5 and a small ε₂."]}, "run_times": {"this_property": ["r²SCAN single point with independent-particle optics (46 atoms, 6×6×6 k-mesh, 149 empty bands, k·p interpolation between the k-points): 15 s on 16 vCPUs (Intel Xeon)."]}}